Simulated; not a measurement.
{"formula": "Cu3In3O8", "space_group": "P2_1/c", "property": "lattice thermal conductivity", "of": {"temperature_K": 600}, "method": {"name": "the phonons' Boltzmann equation with three-phonon, four-phonon and isotope scattering but none by spins, and wave-like tunnelling between branches, on forces from r²SCAN", "program": "The DFT code, phono3py 4.13 and FourPhonon 1.3, with our own scripts for the force constants", "known_error": "In our test of r²SCAN near 300 K on 7 crystals with such strongly damped phonons, it was typically a factor of 1.4 from the measured value, and mostly too low. None of those was a metal or a magnet, or held hydrogen."}, "notes": ["The crystal is taken as perfectly ordered, and any mixing of its elements on one kind of site, as in a solid solution, would usually lower the conductivity, and greatly if their masses differ widely.", "The conductivity is a mean over directions, for the perfect lattice as it is at 0 K, whether or not that survives to this temperature.", "The force constants were fitted to the forces in 36 randomly displaced supercells, with Born charges found by perturbation theory with PBEsol+U, on the crystal as relaxed in that, with a U of 7 eV on Cu.", "The forces are those of the antiferromagnetic state that was calculated, at 0 K. Heat that the spins carry is left out, and so is their scattering of phonons. That scattering would lower the lattice's part, above all where the spins are disordered. In our test at 300 K, MnF₂, MnO and MnTe, and NiO and Fe₂O₃ with a U, came out at 0.7 to 1.4 times their measured conductivities, but Cr₂O₃ at 3.4 times.", "The strongest bonds set the cubic forces' share, which says little of a loosely held atom.", "The carriers' medians are weighted by the heat that each mode carries, and that of the free path needn't be the product of the other two. These medians follow whichever modes still carry the heat, so more scattering can raise them.", "Branches are counted from the lowest at each wavevector.", "The phonons' mesh has 245 wavevectors, and a listed mode's share of the heat is that of all its equivalent wavevectors together. The modes nearest Γ also stand for the longer waves that the mesh misses, so their shares, and those of the lowest frequencies, depend on the mesh.", "Tunnelling between branches is in the conductivity, and is left out of the shares of the heat and of the medians.", "An element's sites are numbered in the order in which the structure lists them.", "The heat capacity and the diffusivity too are the vibrations' alone.", "Wavevectors q are in the reciprocal axes of the conventional cell.", "The remaining notes are on the crystal's structure and ground state.", "r²SCAN can choose the wrong magnetic order, or give one to a crystal that really has none."], "caution": "Some of these results are doubtful; see the notes after them.", "structure": {"cell": {"a": 6.11, "b": 10.066, "c": 5.894, "beta": 110.75}, "sites": [["Cu", "2a", 0, 0, 0], ["Cu", "4e", 0.0242, 0.1922, 0.4954], ["In", "2d", 0.5, 0, 0.5], ["In", "4e", 0.4496, 0.6671, 0.477], ["O", "4e", 0.0197, 0.6511, 0.3353], ["O", "4e", 0.2975, 0.6561, 0.0792], ["O", "4e", 0.3227, 0.0128, 0.1031], ["O", "4e", 0.3522, 0.1724, 0.6242]], "relaxed_in": "r²SCAN", "starting_structure": "a calculated one from the Materials Project"}, "values": {"conductivity_W_per_m_K": 3.9, "conductivity_by_axis_W_per_m_K": {"a": 4.5, "b": 3.8, "c": 3.6}, "principal_conductivities_W_per_m_K": [3.4, 3.8, 4.6], "isotopically_pure_conductivity_W_per_m_K": 3.9, "conductivity_in_100_nm_grains_W_per_m_K": 2.9, "conductivity_by_axis_within_one_100_nm_grain_W_per_m_K": {"a": 3.4, "b": 2.7, "c": 2.8}, "frequency_below_which_heat_is_carried_in_100_nm_grains_cm-1": {"50%": 64, "90%": 178}, "percent_of_heat_by_the_lowest_three_branches_in_100_nm_grains": 67, "lattice_thermal_diffusivity_mm2_per_s": 1.2, "isochoric_heat_capacity_MJ_per_m3_K": 3.2, "heat_carriers": {"median_free_path_nm": 32, "median_speed_km_per_s": 2.8, "median_lifetime_ps": 9.0, "percent_of_heat_capacity_that_carries_half_the_heat": 0.5}, "frequency_below_which_heat_is_carried_cm-1": {"50%": 57, "90%": 149}, "percent_of_heat_by_frequency_cm-1": {"0 to 25": 8, "25 to 50": 35, "50 to 75": 29, "75 to 100": 10, "100 to 125": 4, "125 to 150": 3, "150 to 175": 3, "175 to 200": 1, "200 to 225": 1, "over 225": 5}, "percent_of_heat_by_branch": {"1": 31, "2": 24, "3": 21, "4": 3, "5": 3, "6": 0, "7 to 84": 18}, "modes_that_carry_the_most_heat": [{"branch": 3, "at": "q = (0, 1/5, 0)", "equivalent_wavevectors": 2, "frequency_cm-1": 36, "speed_km_per_s": 5.2, "lifetime_ps": 40, "percent_of_heat": 5.0}, {"branch": 3, "at": "q = (1/7, 0, −1/7)", "equivalent_wavevectors": 2, "frequency_cm-1": 61, "speed_km_per_s": 6.0, "lifetime_ps": 15, "percent_of_heat": 3.2}, {"branch": 1, "at": "q = (0, 1/5, 0)", "equivalent_wavevectors": 2, "frequency_cm-1": 18, "speed_km_per_s": 2.7, "lifetime_ps": 82, "percent_of_heat": 2.8}, {"branch": 2, "at": "q = (1/7, 0, 0)", "equivalent_wavevectors": 2, "frequency_cm-1": 25, "speed_km_per_s": 3.0, "lifetime_ps": 47, "percent_of_heat": 2.4}, {"branch": 3, "at": "q = (0, 0, 1/7)", "equivalent_wavevectors": 2, "frequency_cm-1": 46, "speed_km_per_s": 5.3, "lifetime_ps": 14, "percent_of_heat": 2.4}, {"branch": 1, "at": "q = (1/7, 1/5, −1/7)", "equivalent_wavevectors": 4, "frequency_cm-1": 33, "speed_km_per_s": 2.9, "lifetime_ps": 27, "percent_of_heat": 2.3}, {"branch": 3, "at": "q = (0, 1/5, 1/7)", "equivalent_wavevectors": 4, "frequency_cm-1": 57, "speed_km_per_s": 4.4, "lifetime_ps": 12, "percent_of_heat": 2.1}, {"branch": 1, "at": "q = (1/7, 1/5, 0)", "equivalent_wavevectors": 4, "frequency_cm-1": 29, "speed_km_per_s": 2.8, "lifetime_ps": 26, "percent_of_heat": 2.0}], "heat_capacity_weighted_anharmonic_linewidth_percent_of_frequency": 4.4, "cubic_forces_at_classical_thermal_displacements_percent_of_harmonic": 24, "four_phonon_percent_of_heat_carrying_phonons_scattering": 10, "tunnelling_percent_of_conductivity": 17}, "ground_state": {"method": "r²SCAN", "program": "dft", "energy_above_hull_meV_per_atom": 32, "magnetic_order": "antiferromagnetic"}, "notes_on_the_results": {"notes": ["The direction of the lowest principal value lies 8° from the normal to a and b.", "The conductivity would be 9% higher without four-phonon scattering, and unchanged in the relaxation-time approximation.", "Our own correction for the longest sound waves, which phono3py's mesh samples poorly, gives 14% of the conductivity.", "The grains' walls are taken to scatter every phonon. The conductivity in grains includes 0.67 W/(m K) of tunnelling, which was calculated again with the walls' scattering added to the modes' widths. The values by axis within one grain include tunnelling.", "Tunnelling isn't calculated again for the mean values without four-phonon scattering and with one isotope of each element, but is held at 0.67 W/(m K).", "By the fitted force constants, the lowest optical mode at Γ is 78 cm⁻¹, with 67% of its kinetic energy on In (67% on In2), 21% on Cu (21% on Cu2) and 12% on O; and the lowest mode of the waves that double the cell, at q = (0, 1/2, 0), is 44 cm⁻¹, with 51% of its kinetic energy on In (36% on In2 and 16% on In1), 30% on Cu (22% on Cu2) and 18% on O. A mode can be low because its atoms are heavy, so these shares needn't show which atom is held most loosely.", "At 600 K its phonons are strongly damped. Heat then also shifts their frequencies, which is left out, and can change the value by a third or more.", "A separate calculation of its harmonic spectrum, by frozen waves, found no imaginary mode at its own wavevectors.", "The remaining notes are on the crystal's structure and ground state.", "Without a U, the gap in r²SCAN of a compound with moments on an open d shell can be several times too narrow."]}, "run_times": {"this_property": ["Drawing of randomly displaced supercells: 6 s on 4 vCPUs (AMD EPYC).", "r²SCAN single point, 40 runs (spin-polarised): from 2.3 min (168 atoms, 6 k-points) to 8.7 min (280 atoms, 2×2×2 k-mesh) on 16 vCPUs (AMD EPYC), summing to 2.7 h.", "PBEsol+U single point, 4 runs (56 atoms, spin-polarised): from 15 s (16 k-points) to 40 s (64 k-points) on 16 vCPUs (AMD EPYC), summing to 1.8 min.", "PBEsol+U search for the lowest filling of the orbitals (56 atoms, 4 k-points, spin-polarised, light settings): 79 s on 4 vCPUs (AMD EPYC).", "PBEsol+U relaxation (56 atoms, 45 k-points, spin-polarised, 6 steps): 53 s on 16 vCPUs (AMD EPYC).", "PBEsol+U single point with band energies, 3 runs (56 atoms, 72 k-points, spin-polarised): from 45 s (bands at 15 k-points) to 88 s (bands at 85 k-points) on 16 vCPUs (AMD EPYC), summing to 3.6 min.", "PBEsol+U DFPT permittivity and Born charges with their ground state (56 atoms, 45 k-points, further k-points of its own for the field's response, spin-polarised): 4.2 min on 16 vCPUs (AMD EPYC).", "phono3py and FourPhonon, phonon Boltzmann transport with three-phonon scattering and randomly sampled four-phonon processes, after a fit of force constants to given forces (28 atoms, 245 three-phonon q-points): 12 min on 16 vCPUs (AMD EPYC).", "Together these used 49 vCPU-hours."]}}